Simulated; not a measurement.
{"formula": "LaYCo", "space_group": "Cm", "property": "magnetic moments under pressure", "method": {"name": "r²SCAN, from cells of slightly less and more volume with the shape and atoms relaxed, at 0 K", "program": "dft", "known_error": "In our tests of r²SCAN on three strongly magnetic metals, the net moment's fall with pressure was within 12% of the measured one in two of them, but three times too small in YFe₂, and in 29 crystals whose d ln m/d ln V was 1 or more, another meta-GGA found no magnetic order in half, and typically differed by a factor of two in the rest."}, "notes": ["The remaining notes are on the crystal's structure and ground state.", "r²SCAN puts the magnetic metals Cr, Fe and Co too low in energy beside many of their compounds, so one that has been made can seem unstable, most of all where that element is among its competing phases.", "r²SCAN can give a metal moments that are too large, or that the real one lacks, and can choose the wrong order."], "structure": {"cell": {"a": 13.181, "b": 3.605, "c": 8.349, "beta": 125.81}, "sites": [["La", "2a", 0, 0, 0], ["La", "2a", 0.4206, 0, 0.341], ["Y", "2a", 0.1717, 0, 0.8084], ["Y", "2a", 0.7565, 0, 0.484], ["Co", "2a", 0.4672, 0, 0.6955], ["Co", "2a", 0.7034, 0, 0.1016]], "relaxed_in": "r²SCAN", "starting_structure": "a calculated one from the Alexandria database"}, "values": {"log_moment_slope_with_log_volume": 1.41, "hydrostatic_bulk_modulus_GPa": 37.1}, "ground_state": {"method": "r²SCAN", "program": "dft", "energy_above_hull_meV_per_atom": 78, "magnetic_order": "antiferromagnetic"}, "notes_on_the_results": {"notes": ["With 2% less and more volume (steps of 0.02 in ln V), and the shape and atoms relaxed, in the same magnetic order, the pressure changes by +0.77 and −0.71 GPa, which is a bulk modulus of 37.1 GPa. Each 1% of volume changes a by 0.48%, b by 0.27% and c by 0.37%, and the angles too.", "The integral of the spin density's size, which is 0.68 μB per atom, changes by −2.87% when squeezed and by +2.79% when stretched, so d ln m/d ln V is 1.41.", "The remaining notes are on the crystal's structure and ground state.", "Another structure of this formula, one from Alexandria in space group Immm, lies 7 meV per atom below the crystal."]}, "run_times": {"this_property": ["r²SCAN relaxation in a fixed cell, 7 runs (12 atoms, 324 k-points, spin-polarised): from 64 s (2 steps) to 7.3 min (4 steps) on 16 vCPUs, summing to 31 min."]}}